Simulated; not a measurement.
{"formula": "TmNi2B2C", "space_group": "I4/mmm", "property": "sound speeds, the Debye temperature, and rough estimates of the thermal conductivity", "method": {"name": "Christoffel's equation for sound, starting from the crystal as relaxed in vdW-DF-cx", "program": "VASP 6.6.1", "run_in": "vdW-DF-cx", "by_quantity": ["Debye temperature, longitudinal speed of sound, transverse speed of sound: vdW-DF-cx, from the elastic constants"], "in_general": "The elastic constants, from strained cells in the ground state's own method, give the speeds and the Debye temperature. Cahill's model gives the conductivity of a glass, and Slack's formula a rough one for the crystal, with no scattering calculated and the anharmonicity guessed from Poisson's ratio. In our test on 51 measured crystals, with r²SCAN's elastic constants, Slack's was typically off by a factor of 2.6, either way. The ground state's own program gives the stresses. Our own scripts fit the elastic constants to them, and apply the published formulas.", "caveats": ["Our PAW files hold the 4f electrons of Tm in the core, as those of a trivalent ion, so its 4f moments and levels are left out unless a method treats that shell by name."]}, "structure": {"cell": {"a": 3.465, "c": 10.462}, "sites": [["Tm", "2a", 0, 0, 0], ["Ni", "4d", 0, 0.5, 0.25], ["B", "4e", 0, 0, 0.3574], ["C", "2b", 0, 0, 0.5]], "relaxed_in": "vdW-DF-cx", "starting_structure": "a calculated one from the Materials Project"}, "values": {"longitudinal_sound_speed_of_a_polycrystal_in_km/s": 6.01, "shear_sound_speed_of_a_polycrystal_in_km/s": 3.03, "Debye_mean_of_the_sound_speeds_in_km/s": 3.35, "highest_sound_speed_in_any_direction_in_km/s": 6.72, "lowest_sound_speed_in_any_direction_in_km/s": 2.65, "acoustic_impedance_of_a_polycrystal_in_MRayl": 50.8, "Debye_temperature_from_the_elastic_constants_in_K": 456, "least_lattice_thermal_conductivity_at_300_K_by_Cahill's_model_in_W/(m_K)": 1.18, "lattice_thermal_conductivity_at_300_K_by_Slack's_formula_in_W/(m_K)": null}, "notes_on_the_results": {"notes": ["Sound, from the elastic constants by VASP's vdW-DF-cx: in a polycrystal 6.01 km/s lengthwise and 3.03 in shear, from a bulk modulus of 202 GPa, a shear modulus of 77.7 GPa and a density of 8.46 g/cm³. Its acoustic impedance is 50.8 MRayl.", "The three waves' speeds in km/s are 5.91, 4.21 and 2.65 along a; 5.97, 2.65 and 2.65 along c. Over all directions they range from 2.65 to 6.72.", "Debye temperature: 456 K, from a mean speed of 3.35 km/s, which is over the single crystal's directions and weights the slowest waves most.", "Cahill's model gives 1.18 W/(m K) at 300 K for the conductivity that its lattice would have as a glass, which is roughly the least that it could have.", "In vdW-DF-cx it is a metal, whose electrons carry and scatter heat, so Slack's estimate is left out."]}, "run_times": {"this_calculation": ["The learned potential PET-OMat, finite-difference Hessian to precondition DFT's relaxation, 4 runs (6 atoms): 7 to 9 s each on 4 vCPUs (AMD EPYC), summing to 32 s.", "VASP, vdW-DF-cx relaxation in a fixed cell for the elastic constants, 4 runs (6 atoms, 20×20×20 k-mesh, 3 steps): 18 to 85 min each on 16 vCPUs, summing to 3.2 h.", "Together these used 51 vCPU-hours."]}}